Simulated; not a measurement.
{"material": "Co₂Si on H-terminated diamond(110)", "family": "contacts to diamond", "design": {"semiconductor": "diamond", "face": "(110)", "contact": "Co2Si", "termination": "H"}, "name": "Co₂Si on H-terminated diamond(110)", "semiconductor": "diamond", "semiconductor_face": "(110)", "contact": "Co2Si", "contact_structure": "Co₂Si type", "contact_space_group": "Pnma", "spin": "parallel moments", "terminating_element": "H", "segregated_element": null, "method": "Periodic cells of alternating semiconductor and contact, each with two interfaces and its own orientation of the contact, which takes the strain. The learned potential PET-MAD chose each cell's endings and arrangement. Our DFT code then relaxed all but the semiconductor's middle in r²SCAN (PAW, 480 eV). A barrier joins r²SCAN's Fermi level to the bulk's HSE06 band edges through the electrostatic potential in that middle, with spin–orbit coupling in the valence edge. It and the interface energy are means of the cell's two interfaces. The interface energy is against the bulk semiconductor and the strained contact, whose strain energy is the learned potential's, at the chemical potentials given, which are in the middle of any range that is left free, and against the pure element for any added atoms. That with no reservoir has each cell at the potentials that favour it least, of those that the two crystals allow. A relaxation has settled once its forces are under 0.12 eV/Å and the next step promises under 0.03 eV, or once they are under 0.35 eV/Å and two steps have gained under 0.03 eV.", "check_against_measurements": {"summary": "This method failed its comparison with measurements on such contacts. Against published hole barriers of 38 contacts on bare or terminated diamond, it was 0.62 eV off (root mean square), and 0.31 eV too high on average. The difference between two contacts or terminations was 0.66 eV off, which ties with the 0.67 eV of predicting none. Compounds and interface energies are unchecked. That comparison came before terminated faces were made to keep their order, and a rerun of most of those cases was no better. The calculated gap is 5.30 eV, against a measured 5.47 (as quoted by Baumann and Nemanich, Journal of Applied Physics 83, 2072, 1998). So these values are this method's, and aren't known to be a real contact's.", "properties": {}}, "notes": ["every interface is clean and at 0 K; the search lets the outer 3 to 4 Å of each crystal mix, which for a reactive metal can take up most or all of the contact, as that may be only 11 Å thick", "the search is short and can miss the lowest arrangement, and the barriers have no image lowering or band bending", "the k-mesh is shifted to leave out the zone's centre, so states at a band's very edge aren't sampled; a negative barrier means that the Fermi level lies in the band, and its size is rough", "VASP supplied the band edges' small steps from the k-mesh to the true extrema, and the spin–orbit shift", "each face has one terminating atom for each of its outer atoms, and the search favoured arrangements that keep that layer on it under the contact", "the learned potential has no spin; in r²SCAN the moments were set parallel and no other order was tried, though the real crystal may be antiferromagnetic or nonmagnetic"], "caution": "Some of these results are doubtful; see the notes after them.", "electron_barrier_eV": 4.87, "hole_barrier_eV": 0.42, "hse06_band_gap_eV": 5.3, "interface_energy_J_per_m2": 1.15, "interface_energy_with_no_reservoir_J_per_m2": 1.41, "values_are": "means over the cells", "cells_without_a_result": 0, "barrier_standard_error_eV": 0.08, "barrier_standard_error_is": "from the 0.14 eV by which such a contact's cells usually scatter", "chemical_potentials_against_the_elements_eV": {"C": 0.0, "Co": -0.25, "Si": -0.5}, "cells": [{"contact_face": "(100)", "contact_strains_percent": [2.2, 1.9], "area_angstrom2": 53.8, "formula": "C180H24Co43Si24", "electron_barrier_eV": 4.85, "hole_barrier_eV": 0.44, "interface_energy_J_per_m2": 1.0, "rough_electron_barriers_at_the_semiconductors_upper_and_lower_faces_from_the_field_in_its_middle_eV": [4.8, 4.91], "k_mesh": [4, 4, 1], "largest_force_eV_per_angstrom": 0.433, "relaxation_settled": false, "thickest_mixed_layer_angstrom": 0.0, "contact_atoms": 67, "contact_atoms_over_3.6_angstrom_from_the_semiconductors": 67, "structure_from_the_learned_potential": {"lattice_angstrom": [[0.0, 7.121, 0.0], [-7.553, 0.0, 0.0], [-3.432, -2.451, 37.066]], "species": ["Co", "Co", "Si", "Si", "Si", "Si", "Co", "Co", "Co", "Co", "Co", "Co", "Co", "Co", "Si", "Si", "Si", "Si", "Co", "Co", "H", "H", "H", "H", "H", "H", "H", "H", "H", "H", "H", "H", "C", "C", "C", "C", "C", "C", "C", "C", "C", "C", "C", "C", "C", "C", "C", "C", "C", "C", "C", "C", "C", "C", "C", "C", "C", "C", "C", "C", "C", "C", "C", "C", "C", "C", "C", "C", "C", "C", "C", "C", "C", "C", "C", "C", "C", "C", "C", "C", "C", "C", "C", "C", "C", "C", "C", "C", "C", "C", "C", "C", "C", "C", "C", "C", "C", "C", "C", "C", "C", "C", "C", "C", "C", "C", "C", "C", "C", "C", "C", "C", "C", "C", "C", "C", "C", "C", "C", "C", "C", "C", "C", "C", "C", "C", "C", "C", "C", "C", "C", "C", "C", "C", "C", "C", "C", "C", "C", "C", "C", "C", "C", "C", "C", "C", "C", "C", "C", "C", "C", "C", "C", "C", "C", "C", "C", "C", "C", "C", "C", "C", "C", "C", "C", "C", "C", "C", "C", "C", "C", "C", "C", "C", "C", "C", "C", "C", "C", "C", "C", "C", "C", "C", "C", "C", "C", "C", "C", "C", "C", "C", "C", "C", "C", "C", "C", "C", "C", "C", "C", "C", "C", "C", "C", "C", "C", "C", "C", "C", "C", "C", "H", "H", "H", "H", "H", "H", "H", "H", "H", "H", "H", "H", "Co", "Si", "Si", "Si", "Si", "Co", "Co", "Co", "Co", "Co", "Co", "Si", "Co", "Si", "Co", "Si", "Si", "Co", "Co", "Co", "Co", "Co", "Co", "Co", "Co", "Si", "Si", "Si", "Si", "Co", "Co", "Co", "Co", "Co", "Co", "Co", "Co", "Si", "Si", "Si", "Si", "Co", "Co", "Co", "Co", "Co", "Co"], "cartesian_positions_angstrom": [[-6.223, 0.955, -14.718], [-2.446, 0.956, -14.713], [-6.221, 5.723, -14.71], [-2.445, 5.721, -14.714], [-0.558, 2.142, -14.137], [-4.335, 2.142, -14.136], [-0.557, 4.519, -14.13], [-4.333, 4.519, -14.129], [-4.333, 6.899, -13.302], [-0.558, 6.898, -13.302], [-2.447, 3.054, -12.986], [-6.223, 3.054, -12.99], [-6.223, 5.404, -12.517], [-2.449, 5.407, -12.519], [-6.223, 0.673, -12.326], [-2.447, 0.679, -12.319], [-0.561, 4.17, -11.933], [-4.338, 4.167, -11.93], [-0.555, 1.901, -11.888], [-4.34, 1.899, -11.886], [-6.294, 5.028, -9.069], [-2.524, 2.99, -9.071], [-6.296, 1.465, -9.066], [-1.263, 5.032, -9.066], [-2.518, 6.537, -9.069], [-1.258, 1.462, -9.062], [-7.55, 6.539, -9.071], [-5.027, 2.988, -9.058], [-3.775, 1.464, -9.064], [-5.039, 6.538, -9.07], [-3.772, 5.038, -9.067], [-7.557, 2.991, -9.063], [-7.553, 0.011, -8.154], [-1.259, 0.865, -8.145], [-6.296, 0.87, -8.149], [-5.034, 3.584, -8.142], [-5.037, 0.012, -8.154], [-2.52, 3.581, -8.152], [-6.295, 4.437, -8.15], [-1.261, 4.436, -8.15], [-2.519, 0.012, -8.154], [-3.778, 0.867, -8.147], [-3.776, 4.439, -8.153], [-7.554, 3.582, -8.145], [-6.294, 1.782, -6.921], [-7.557, 6.228, -6.92], [-6.297, 5.345, -6.919], [-1.256, 1.782, -6.921], [-5.036, 2.665, -6.919], [-1.262, 5.343, -6.92], [-5.038, 6.227, -6.921], [-2.516, 2.664, -6.926], [-3.779, 5.344, -6.921], [-2.52, 6.227, -6.921], [-7.551, 2.669, -6.917], [-3.777, 1.783, -6.921], [-6.295, 4.446, -5.662], [-6.294, 0.889, -5.66], [-0.0, 7.121, -5.66], [-1.262, 4.449, -5.661], [-1.261, 0.888, -5.661], [-5.036, -0.001, -5.662], [-3.775, 4.449, -5.662], [-5.034, 3.56, -5.661], [-2.518, 3.557, -5.664], [-7.556, 3.56, -5.657], [-3.776, 0.887, -5.663], [-2.519, 7.118, -5.661], [-6.293, 5.339, -4.405], [-1.262, 1.78, -4.404], [-6.294, 1.782, -4.403], [-1.259, 5.341, -4.404], [-5.034, 6.231, -4.403], [-7.552, 6.229, -4.403], [-3.776, 5.34, -4.406], [-3.777, 1.778, -4.406], [-5.034, 2.668, -4.404], [-2.521, 2.669, -4.404], [-7.556, 2.667, -4.402], [-2.518, 6.23, -4.403], [0.0, 0.0, -3.147], [-1.259, 4.451, -3.147], [0.0, 3.561, -3.147], [-1.259, 0.89, -3.147], [-5.036, 0.0, -3.147], [-6.294, 4.451, -3.147], [-5.036, 3.561, -3.147], [-6.294, 0.89, -3.147], [-2.518, 0.0, -3.147], [-3.777, 4.451, -3.147], [-2.518, 3.561, -3.147], [-3.777, 0.89, -3.147], [-6.294, 1.78, -1.888], [0.0, 6.231, -1.888], [-6.294, 5.341, -1.888], [0.0, 2.67, -1.888], [-3.777, 1.78, -1.888], [-5.036, 6.231, -1.888], [-3.777, 5.341, -1.888], [-5.036, 2.67, -1.888], [-1.259, 1.78, -1.888], [-2.518, 6.231, -1.888], [-1.259, 5.341, -1.888], [-2.518, 2.67, -1.888], [-5.036, 3.561, -0.629], [-6.294, 0.89, -0.629], [-5.036, 0.0, -0.629], [-6.294, 4.451, -0.629], [-2.518, 3.561, -0.629], [-3.777, 0.89, -0.629], [-2.518, 0.0, -0.629], [-3.777, 4.451, -0.629], [0.0, 3.561, -0.629], [-1.259, 0.89, -0.629], [0.0, 0.0, -0.629], [-1.259, 4.451, -0.629], [-3.777, 5.341, 0.629], [-5.036, 2.67, 0.629], [-3.777, 1.78, 0.629], [-5.036, 6.231, 0.629], [-1.259, 5.341, 0.629], [-2.518, 2.67, 0.629], [-1.259, 1.78, 0.629], [-2.518, 6.231, 0.629], [-6.294, 5.341, 0.629], [-7.553, 2.67, 0.629], [-6.294, 1.78, 0.629], [-7.553, 6.231, 0.629], [-2.518, 0.0, 1.888], [-3.777, 4.451, 1.888], [-2.518, 3.561, 1.888], [-3.777, 0.89, 1.888], [0.0, 0.0, 1.888], [-1.259, 4.451, 1.888], [0.0, 3.561, 1.888], [-1.259, 0.89, 1.888], [-5.036, 0.0, 1.888], [-6.294, 4.451, 1.888], [-5.036, 3.561, 1.888], [-6.294, 0.89, 1.888], [-1.259, 1.78, 3.147], [-2.518, 6.231, 3.147], [-1.259, 5.341, 3.147], [-2.518, 2.67, 3.147], [-6.294, 1.78, 3.147], [-7.553, 6.231, 3.147], [-6.294, 5.341, 3.147], [-7.553, 2.67, 3.147], [-3.777, 1.78, 3.147], [-5.036, 6.231, 3.147], [-3.777, 5.341, 3.147], [-5.036, 2.67, 3.147], [-3.776, 0.892, 4.408], [-2.517, 3.561, 4.403], [-5.033, 3.562, 4.402], [-1.257, 0.892, 4.408], [-5.035, -0.002, 4.408], [-2.517, -0.001, 4.406], [-7.554, 3.562, 4.403], [-3.775, 4.45, 4.403], [-6.294, 4.448, 4.401], [-1.259, 4.45, 4.402], [-7.55, -0.001, 4.407], [-6.292, 0.894, 4.41], [-2.516, 2.673, 5.663], [-5.033, 6.228, 5.668], [-1.258, 1.783, 5.668], [-2.517, 6.231, 5.667], [-1.258, 5.341, 5.66], [-3.776, 1.784, 5.667], [-3.774, 5.339, 5.661], [-7.551, 6.23, 5.666], [-6.293, 5.338, 5.66], [-7.553, 2.674, 5.662], [-5.034, 2.676, 5.662], [-6.292, 1.786, 5.669], [-5.032, 7.124, 6.923], [-7.553, 0.005, 6.92], [-2.519, 3.562, 6.922], [-1.26, 0.89, 6.924], [-1.259, 4.456, 6.923], [-7.553, 3.561, 6.924], [-6.294, 4.456, 6.924], [-2.518, 7.122, 6.924], [-3.774, 0.893, 6.925], [-5.036, 3.562, 6.924], [-3.777, 4.456, 6.924], [-6.292, 0.89, 6.924], [-5.039, 6.233, 8.182], [-2.517, 2.666, 8.179], [-5.036, 2.666, 8.18], [-6.296, 1.784, 8.18], [-7.554, 2.668, 8.184], [-1.259, 5.35, 8.183], [-2.518, 6.233, 8.184], [-6.297, 5.35, 8.183], [-7.554, 6.234, 8.177], [-1.259, 1.783, 8.182], [-3.779, 5.351, 8.182], [-3.776, 1.784, 8.184], [-5.037, 3.582, 9.403], [-1.262, 4.436, 9.409], [-6.296, 0.872, 9.409], [-2.522, 3.584, 9.402], [-6.295, 4.436, 9.406], [-7.554, 3.583, 9.41], [-5.036, 0.019, 9.414], [-7.556, 0.019, 9.409], [-3.779, 0.876, 9.416], [-2.522, 0.019, 9.417], [-3.78, 4.439, 9.41], [-1.263, 0.872, 9.411], [-5.038, 2.985, 10.319], [-6.296, 1.463, 10.328], [-7.552, 6.543, 10.324], [-1.258, 5.029, 10.327], [-2.522, 2.978, 10.311], [-5.034, 6.544, 10.33], [-1.26, 1.466, 10.328], [-2.522, 6.546, 10.334], [-6.29, 5.036, 10.322], [-7.551, 2.986, 10.325], [-3.779, 1.469, 10.334], [-3.782, 5.027, 10.331], [-5.876, 5.605, 13.096], [-5.876, 3.359, 13.108], [-2.097, 3.156, 13.177], [-3.981, 6.782, 13.553], [-0.218, 6.779, 13.556], [-4.027, 2.064, 13.676], [-0.172, 2.06, 13.68], [-3.921, 4.449, 14.166], [-0.28, 4.446, 14.166], [-2.1, 0.589, 14.47], [-5.877, 0.593, 14.521], [-2.1, 5.404, 15.228], [-5.878, 2.968, 15.301], [-5.876, 5.334, 15.326], [-2.102, 3.003, 15.351], [-4.001, 1.766, 15.882], [-0.202, 1.767, 15.886], [-0.217, 6.524, 15.903], [-3.984, 6.524, 15.904], [-0.204, 4.093, 16.585], [-3.997, 4.093, 16.585], [-2.102, 0.966, 16.91], [-5.877, 0.948, 16.93], [-2.101, 5.632, 17.548], [-5.877, 5.636, 17.58], [-2.1, 3.293, 17.721], [-5.877, 3.282, 17.695], [-0.217, 6.833, 18.19], [-3.982, 6.834, 18.189], [-0.212, 2.07, 18.3], [-3.991, 2.07, 18.3], [-0.216, 4.536, 18.951], [-3.987, 4.536, 18.951], [-2.101, 0.5, 19.289], [-5.877, 0.495, 19.298], [-2.101, 2.963, 19.957], [-5.878, 2.963, 19.946], [-2.101, 5.325, 20.052], [-5.877, 5.319, 20.062], [-0.211, 1.75, 20.548], [-3.991, 1.75, 20.547], [-0.214, 6.52, 20.673], [-3.989, 6.52, 20.672], [-0.212, 4.084, 21.327], [-3.991, 4.084, 21.327], [-2.101, 0.941, 21.656], [-5.878, 0.941, 21.66]]}, "structure_relaxed_in_r2scan": {"lattice_angstrom": [[0.0, 7.121, 0.0], [-7.553, 0.0, 0.0], [-3.438, -2.464, 37.118]], "species": ["Co", "Co", "Si", "Si", "Si", "Si", "Co", "Co", "Co", "Co", "Co", "Co", "Co", "Co", "Si", "Si", "Si", "Si", "Co", "Co", "H", "H", "H", "H", "H", "H", "H", "H", "H", "H", "H", "H", "C", "C", "C", "C", "C", "C", "C", "C", "C", "C", "C", "C", "C", "C", "C", "C", "C", "C", "C", "C", "C", "C", "C", "C", "C", "C", "C", "C", "C", "C", "C", "C", "C", "C", "C", "C", "C", "C", "C", "C", "C", "C", "C", "C", "C", "C", "C", "C", "C", "C", "C", "C", "C", "C", "C", "C", "C", "C", "C", "C", "C", "C", "C", "C", "C", "C", "C", "C", "C", "C", "C", "C", "C", "C", "C", "C", "C", "C", "C", "C", "C", "C", "C", "C", "C", "C", "C", "C", "C", "C", "C", "C", "C", "C", "C", "C", "C", "C", "C", "C", "C", "C", "C", "C", "C", "C", "C", "C", "C", "C", "C", "C", "C", "C", "C", "C", "C", "C", "C", "C", "C", "C", "C", "C", "C", "C", "C", "C", "C", "C", "C", "C", "C", "C", "C", "C", "C", "C", "C", "C", "C", "C", "C", "C", "C", "C", "C", "C", "C", "C", "C", "C", "C", "C", "C", "C", "C", "C", "C", "C", "C", "C", "C", "C", "C", "C", "C", "C", "C", "C", "C", "C", "C", "C", "C", "C", "C", "C", "C", "C", "H", "H", "H", "H", "H", "H", "H", "H", "H", "H", "H", "H", "Co", "Si", "Si", "Si", "Si", "Co", "Co", "Co", "Co", "Co", "Co", "Si", "Co", "Si", "Co", "Si", "Si", "Co", "Co", "Co", "Co", "Co", "Co", "Co", "Co", "Si", "Si", "Si", "Si", "Co", "Co", "Co", "Co", "Co", "Co", "Co", "Co", "Si", "Si", "Si", "Si", "Co", "Co", "Co", "Co", "Co", "Co"], "cartesian_positions_angstrom": [[-6.215, 0.965, -14.704], [-2.439, 0.965, -14.704], [-6.216, 5.713, -14.698], [-2.439, 5.711, -14.7], [-0.551, 2.165, -14.132], [-4.327, 2.164, -14.13], [-0.55, 4.514, -14.15], [-4.328, 4.513, -14.153], [-4.328, 6.895, -13.283], [-0.55, 6.896, -13.282], [-2.439, 3.052, -12.946], [-6.217, 3.048, -12.944], [-6.216, 5.436, -12.431], [-2.44, 5.438, -12.434], [-6.216, 0.714, -12.32], [-2.44, 0.712, -12.322], [-0.552, 4.123, -11.947], [-4.328, 4.12, -11.952], [-0.553, 1.868, -11.787], [-4.327, 1.866, -11.784], [-6.299, 5.02, -9.067], [-2.518, 2.973, -9.063], [-6.295, 1.457, -9.076], [-1.25, 5.018, -9.069], [-2.515, 6.55, -9.09], [-1.25, 1.45, -9.09], [-7.547, 6.553, -9.071], [-5.044, 2.988, -9.072], [-3.787, 1.456, -9.086], [-5.046, 6.559, -9.076], [-3.775, 5.021, -9.073], [-7.548, 2.983, -9.065], [-7.552, 0.016, -8.149], [-1.257, 0.871, -8.159], [-6.295, 0.872, -8.153], [-5.038, 3.576, -8.149], [-5.039, 0.019, -8.152], [-2.515, 3.574, -8.15], [-6.295, 4.43, -8.147], [-1.254, 4.429, -8.149], [-2.519, 0.013, -8.167], [-3.78, 0.872, -8.157], [-3.776, 4.432, -8.153], [-7.548, 3.575, -8.146], [-6.298, 1.781, -6.922], [-7.55, 6.219, -6.918], [-6.292, 5.34, -6.917], [-1.256, 1.783, -6.924], [-5.037, 2.665, -6.923], [-1.26, 5.342, -6.92], [-5.036, 6.225, -6.92], [-2.518, 2.661, -6.921], [-3.774, 5.346, -6.92], [-2.516, 6.23, -6.927], [-7.552, 2.666, -6.915], [-3.777, 1.783, -6.927], [-6.297, 4.445, -5.662], [-6.292, 0.89, -5.66], [0.001, 7.125, -5.667], [-1.258, 4.445, -5.663], [-1.259, 0.892, -5.661], [-5.035, 0.002, -5.664], [-3.774, 4.447, -5.664], [-5.038, 3.562, -5.664], [-2.516, 3.557, -5.665], [-7.552, 3.56, -5.66], [-3.777, 0.892, -5.668], [-2.518, 7.125, -5.67], [-6.296, 5.341, -4.41], [-1.259, 1.784, -4.404], [-6.29, 1.78, -4.404], [-1.262, 5.341, -4.408], [-5.037, 6.228, -4.409], [-7.555, 6.23, -4.409], [-3.774, 5.343, -4.406], [-3.778, 1.778, -4.407], [-5.034, 2.676, -4.405], [-2.52, 2.672, -4.405], [-7.55, 2.671, -4.403], [-2.517, 6.238, -4.411], [0.0, 0.0, -3.147], [-1.259, 4.451, -3.147], [0.0, 3.561, -3.147], [-1.259, 0.89, -3.147], [-5.036, 0.0, -3.147], [-6.294, 4.451, -3.147], [-5.036, 3.561, -3.147], [-6.294, 0.89, -3.147], [-2.518, 0.0, -3.147], [-3.777, 4.451, -3.147], [-2.518, 3.561, -3.147], [-3.777, 0.89, -3.147], [-6.294, 1.78, -1.888], [0.0, 6.231, -1.888], [-6.294, 5.341, -1.888], [0.0, 2.67, -1.888], [-3.777, 1.78, -1.888], [-5.036, 6.231, -1.888], [-3.777, 5.341, -1.888], [-5.036, 2.67, -1.888], [-1.259, 1.78, -1.888], [-2.518, 6.231, -1.888], [-1.259, 5.341, -1.888], [-2.518, 2.67, -1.888], [-5.036, 3.561, -0.629], [-6.294, 0.89, -0.629], [-5.036, 0.0, -0.629], [-6.294, 4.451, -0.629], [-2.518, 3.561, -0.629], [-3.777, 0.89, -0.629], [-2.518, 0.0, -0.629], [-3.777, 4.451, -0.629], [0.0, 3.561, -0.629], [-1.259, 0.89, -0.629], [0.0, 0.0, -0.629], [-1.259, 4.451, -0.629], [-3.777, 5.341, 0.629], [-5.036, 2.67, 0.629], [-3.777, 1.78, 0.629], [-5.036, 6.231, 0.629], [-1.259, 5.341, 0.629], [-2.518, 2.67, 0.629], [-1.259, 1.78, 0.629], [-2.518, 6.231, 0.629], [-6.294, 5.341, 0.629], [-7.553, 2.67, 0.629], [-6.294, 1.78, 0.629], [-7.553, 6.231, 0.629], [-2.518, 0.0, 1.888], [-3.777, 4.451, 1.888], [-2.518, 3.561, 1.888], [-3.777, 0.89, 1.888], [0.0, 0.0, 1.888], [-1.259, 4.451, 1.888], [0.0, 3.561, 1.888], [-1.259, 0.89, 1.888], [-5.036, 0.0, 1.888], [-6.294, 4.451, 1.888], [-5.036, 3.561, 1.888], [-6.294, 0.89, 1.888], [-1.259, 1.78, 3.147], [-2.518, 6.231, 3.147], [-1.259, 5.341, 3.147], [-2.518, 2.67, 3.147], [-6.294, 1.78, 3.147], [-7.553, 6.231, 3.147], [-6.294, 5.341, 3.147], [-7.553, 2.67, 3.147], [-3.777, 1.78, 3.147], [-5.036, 6.231, 3.147], [-3.777, 5.341, 3.147], [-5.036, 2.67, 3.147], [-3.772, 0.889, 4.401], [-2.519, 3.568, 4.409], [-5.033, 3.561, 4.409], [-1.257, 0.891, 4.405], [-5.035, 0.009, 4.402], [-2.514, 0.005, 4.403], [-7.554, 3.562, 4.404], [-3.779, 4.455, 4.406], [-6.293, 4.446, 4.408], [-1.258, 4.449, 4.404], [-7.552, 0.002, 4.405], [-6.295, 0.889, 4.403], [-2.515, 2.674, 5.668], [-5.032, 6.238, 5.658], [-1.255, 1.78, 5.663], [-2.513, 6.232, 5.658], [-1.258, 5.338, 5.66], [-3.774, 1.778, 5.658], [-3.774, 5.344, 5.666], [-7.554, 6.232, 5.664], [-6.291, 5.343, 5.662], [-7.548, 2.67, 5.663], [-5.035, 2.669, 5.667], [-6.292, 1.776, 5.659], [-5.03, 7.125, 6.92], [-7.554, -0.001, 6.924], [-2.518, 3.568, 6.928], [-1.257, 0.895, 6.925], [-1.254, 4.451, 6.918], [-7.549, 3.564, 6.917], [-6.29, 4.452, 6.92], [-2.515, 7.12, 6.92], [-3.772, 0.897, 6.918], [-5.031, 3.562, 6.922], [-3.778, 4.455, 6.921], [-6.294, 0.892, 6.92], [-5.035, 6.234, 8.182], [-2.515, 2.675, 8.188], [-5.036, 2.672, 8.183], [-6.296, 1.789, 8.179], [-7.555, 2.671, 8.179], [-1.257, 5.345, 8.178], [-2.517, 6.226, 8.181], [-6.292, 5.344, 8.183], [-7.552, 6.23, 8.186], [-1.258, 1.789, 8.182], [-3.778, 5.348, 8.18], [-3.774, 1.791, 8.179], [-5.032, 3.583, 9.414], [-1.259, 4.436, 9.414], [-6.297, 0.872, 9.41], [-2.522, 3.585, 9.418], [-6.296, 4.432, 9.412], [-7.556, 3.582, 9.41], [-5.039, 0.026, 9.411], [-7.554, 0.022, 9.415], [-3.775, 0.878, 9.409], [-2.52, 0.02, 9.415], [-3.78, 4.439, 9.413], [-1.263, 0.876, 9.411], [-5.022, 2.998, 10.336], [-6.294, 1.454, 10.334], [-7.546, 6.558, 10.337], [-1.259, 5.028, 10.333], [-2.524, 2.999, 10.341], [-5.055, 6.556, 10.332], [-1.276, 1.463, 10.332], [-2.519, 6.56, 10.34], [-6.3, 5.011, 10.344], [-7.565, 2.987, 10.324], [-3.76, 1.469, 10.328], [-3.786, 5.023, 10.336], [-5.878, 5.682, 12.944], [-5.877, 3.478, 13.111], [-2.101, 3.041, 13.132], [-4.003, 6.772, 13.504], [-0.2, 6.77, 13.504], [-4.082, 2.022, 13.568], [-0.119, 2.021, 13.564], [-3.881, 4.428, 14.075], [-0.32, 4.428, 14.074], [-2.101, 0.602, 14.408], [-5.878, 0.605, 14.509], [-2.1, 5.365, 15.332], [-5.875, 2.991, 15.299], [-5.877, 5.325, 15.238], [-2.1, 3.008, 15.346], [-3.996, 1.775, 15.85], [-0.203, 1.776, 15.848], [-0.214, 6.52, 15.859], [-3.986, 6.519, 15.858], [-0.211, 4.134, 16.552], [-3.989, 4.134, 16.553], [-2.1, 0.932, 16.885], [-5.877, 0.93, 16.917], [-2.1, 5.648, 17.582], [-5.877, 5.64, 17.536], [-2.1, 3.291, 17.74], [-5.877, 3.285, 17.721], [-0.206, 6.825, 18.17], [-3.994, 6.825, 18.169], [-0.211, 2.084, 18.294], [-3.989, 2.084, 18.294], [-0.205, 4.509, 18.964], [-3.995, 4.509, 18.964], [-2.1, 0.526, 19.302], [-5.877, 0.521, 19.314], [-2.1, 2.95, 19.986], [-5.877, 2.951, 19.98], [-2.1, 5.329, 20.102], [-5.877, 5.33, 20.102], [-0.212, 1.746, 20.554], [-3.988, 1.746, 20.554], [-0.214, 6.51, 20.708], [-3.987, 6.509, 20.707], [-0.212, 4.103, 21.369], [-3.989, 4.103, 21.37], [-2.101, 0.9, 21.71], [-5.876, 0.902, 21.713]]}}, {"contact_face": "(001)", "contact_strains_percent": [3.8, -3.9], "area_angstrom2": 53.8, "formula": "C192H24Co52Si30", "electron_barrier_eV": 4.87, "hole_barrier_eV": 0.43, "interface_energy_J_per_m2": 1.21, "k_mesh": [4, 4, 1], "largest_force_eV_per_angstrom": 0.229, "relaxation_settled": true, "thickest_mixed_layer_angstrom": 0.0, "contact_atoms": 82, "contact_atoms_over_3.6_angstrom_from_the_semiconductors": 82, "structure_from_the_learned_potential": {"lattice_angstrom": [[5.035, 3.561, 0.0], [-5.035, 7.121, 0.0], [-1.87, -1.183, 41.566]], "species": ["Co", "Co", "Co", "Co", "Co", "Co", "Si", "Si", "Si", "Co", "Co", "Co", "Co", "Si", "Co", "Si", "Si", "H", "H", "H", "H", "H", "H", "H", "H", "H", "H", "H", "H", "C", "C", "C", "C", "C", "C", "C", "C", "C", "C", "C", "C", "C", "C", "C", "C", "C", "C", "C", "C", "C", "C", "C", "C", "C", "C", "C", "C", "C", "C", "C", "C", "C", "C", "C", "C", "C", "C", "C", "C", "C", "C", "C", "C", "C", "C", "C", "C", "C", "C", "C", "C", "C", "C", "C", "C", "C", "C", "C", "C", "C", "C", "C", "C", "C", "C", "C", "C", "C", "C", "C", "C", "C", "C", "C", "C", "C", "C", "C", "C", "C", "C", "C", "C", "C", "C", "C", "C", "C", "C", "C", "C", "C", "C", "C", "C", "C", "C", "C", "C", "C", "C", "C", "C", "C", "C", "C", "C", "C", "C", "C", "C", "C", "C", "C", "C", "C", "C", "C", "C", "C", "C", "C", "C", "C", "C", "C", "C", "C", "C", "C", "C", "C", "C", "C", "C", "C", "C", "C", "C", "C", "C", "C", "C", "C", "C", "C", "C", "C", "C", "C", "C", "C", "C", "C", "C", "C", "C", "C", "C", "C", "C", "C", "C", "C", "C", "C", "C", "C", "C", "C", "C", "C", "C", "C", "C", "C", "C", "C", "C", "C", "C", "C", "C", "C", "C", "C", "C", "C", "C", "C", "C", "H", "H", "H", "H", "H", "H", "H", "H", "H", "H", "H", "H", "Si", "Si", "Co", "Si", "Co", "Co", "Co", "Co", "Si", "Si", "Si", "Co", "Co", "Co", "Co", "Co", "Co", "Si", "Si", "Si", "Co", "Co", "Co", "Co", "Co", "Co", "Si", "Si", "Si", "Co", "Co", "Co", "Co", "Co", "Co", "Si", "Si", "Si", "Co", "Co", "Co", "Co", "Co", "Co", "Si", "Si", "Si", "Co", "Co", "Co", "Co", "Co", "Co", "Si", "Si", "Si", "Co", "Co", "Co", "Co", "Co", "Co", "Si", "Si", "Si"], "cartesian_positions_angstrom": [[-4.078, 6.365, -15.827], [2.728, 4.076, -15.784], [-0.728, 5.253, -15.688], [1.876, 1.739, -15.399], [-1.5, 2.863, -15.345], [0.099, 7.618, -15.286], [-2.891, 4.64, -14.579], [-1.01, 9.435, -14.583], [0.589, 3.438, -14.524], [1.398, 5.584, -14.232], [-0.14, 0.843, -14.215], [-2.306, 6.841, -14.212], [2.57, 3.499, -13.426], [-0.36, 6.496, -13.409], [-1.077, 4.372, -13.353], [3.392, 5.702, -13.178], [1.774, 1.457, -13.135], [-0.016, 3.242, -10.327], [1.257, 4.767, -10.329], [-1.268, 4.764, -10.324], [1.244, 8.318, -10.319], [2.513, 6.815, -10.314], [-0.009, 10.371, -10.324], [-2.529, 6.811, -10.323], [3.759, 4.766, -10.319], [2.503, 3.241, -10.321], [-0.011, 6.81, -10.31], [-1.274, 8.322, -10.32], [1.244, 1.201, -10.312], [-3.787, 5.358, -9.408], [-0.012, 2.651, -9.408], [1.252, 5.356, -9.408], [-1.271, 5.359, -9.405], [-2.529, 6.214, -9.407], [3.765, 5.358, -9.401], [2.508, 6.214, -9.403], [-0.009, 9.774, -9.409], [-0.009, 6.207, -9.4], [-1.268, 8.922, -9.408], [2.506, 2.65, -9.403], [1.248, 1.798, -9.398], [-1.268, 4.447, -8.177], [-0.008, 3.566, -8.18], [-2.524, 3.564, -8.178], [1.252, 8.006, -8.179], [-2.525, 7.125, -8.178], [1.252, 4.446, -8.179], [-1.266, 8.009, -8.178], [3.77, 4.447, -8.175], [-0.008, 7.122, -8.175], [2.511, 3.564, -8.178], [5.027, 3.562, -8.178], [1.25, 0.883, -8.175], [-1.267, 5.339, -6.918], [2.512, 6.232, -6.919], [-0.009, 9.79, -6.919], [-0.008, 2.672, -6.92], [1.253, 5.338, -6.919], [1.251, 8.898, -6.921], [-2.526, 6.232, -6.918], [-0.007, 6.229, -6.918], [3.77, 5.339, -6.916], [-1.271, 8.9, -6.917], [2.508, 2.672, -6.918], [1.251, 1.777, -6.919], [3.77, 4.452, -5.66], [2.511, 7.12, -5.662], [-1.265, 4.451, -5.662], [1.251, 4.45, -5.661], [-1.264, 8.011, -5.661], [-0.007, 10.68, -5.661], [-0.006, 7.117, -5.662], [1.252, 8.012, -5.664], [-0.008, 3.558, -5.662], [-2.525, 7.121, -5.661], [2.512, 3.561, -5.664], [-3.784, 8.014, -5.661], [-1.262, 1.779, -4.404], [-0.003, 2.67, -4.406], [2.515, 2.674, -4.407], [2.517, 6.234, -4.406], [-3.779, 5.34, -4.407], [1.257, 1.781, -4.404], [-2.52, 6.23, -4.404], [-1.259, 5.34, -4.406], [-0.002, 9.791, -4.403], [-1.262, 8.902, -4.406], [-0.0, 6.232, -4.403], [1.259, 5.341, -4.404], [-2.518, 7.121, -3.147], [1.259, 8.011, -3.147], [2.518, 3.561, -3.147], [-3.777, 8.011, -3.147], [0.0, 3.561, -3.147], [3.777, 4.451, -3.147], [0.0, 7.121, -3.147], [-1.259, 4.451, -3.147], [0.0, 0.0, -3.147], [-1.259, 8.011, -3.147], [-2.518, 3.561, -3.147], [1.259, 4.451, -3.147], [-1.259, 8.902, -1.888], [-2.518, 6.231, -1.888], [3.777, 5.341, -1.888], [2.518, 2.67, -1.888], [1.259, 5.341, -1.888], [0.0, 2.67, -1.888], [-3.777, 5.341, -1.888], [0.0, 6.231, -1.888], [1.259, 1.78, -1.888], [0.0, 9.792, -1.888], [-1.259, 5.341, -1.888], [2.518, 6.231, -1.888], [0.0, 0.0, -0.629], [-1.259, 8.011, -0.629], [0.0, 3.561, -0.629], [3.777, 4.451, -0.629], [-2.518, 3.561, -0.629], [1.259, 4.451, -0.629], [-2.518, 7.121, -0.629], [1.259, 8.011, -0.629], [2.518, 3.561, -0.629], [1.259, 0.89, -0.629], [0.0, 7.121, -0.629], [-1.259, 4.451, -0.629], [1.259, 1.78, 0.629], [0.0, 9.792, 0.629], [1.259, 5.341, 0.629], [0.0, 2.67, 0.629], [-1.259, 5.341, 0.629], [2.518, 6.231, 0.629], [-1.259, 8.902, 0.629], [-2.518, 6.231, 0.629], [-1.259, 1.78, 0.629], [2.518, 2.67, 0.629], [-3.777, 5.341, 0.629], [0.0, 6.231, 0.629], [2.518, 3.561, 1.888], [1.259, 0.89, 1.888], [-2.518, 3.561, 1.888], [1.259, 4.451, 1.888], [0.0, 7.121, 1.888], [-1.259, 4.451, 1.888], [0.0, 0.0, 1.888], [-1.259, 8.011, 1.888], [0.0, 3.561, 1.888], [3.777, 4.451, 1.888], [-2.518, 7.121, 1.888], [1.259, 8.011, 1.888], [-1.259, 1.78, 3.147], [2.518, 2.67, 3.147], [-1.259, 5.341, 3.147], [2.518, 6.231, 3.147], [-3.777, 5.341, 3.147], [0.0, 6.231, 3.147], [1.259, 1.78, 3.147], [0.0, 9.792, 3.147], [1.259, 5.341, 3.147], [0.0, 2.67, 3.147], [-1.259, 8.902, 3.147], [-2.518, 6.231, 3.147], [2.519, 3.56, 4.406], [0.0, 7.12, 4.405], [-2.518, 7.12, 4.407], [0.003, 3.56, 4.407], [0.001, 0.0, 4.406], [-2.516, 3.56, 4.404], [3.778, 4.45, 4.403], [-1.258, 4.449, 4.404], [-3.776, 8.012, 4.405], [1.26, 8.009, 4.404], [1.261, 4.452, 4.405], [-1.259, 8.01, 4.405], [-0.001, 6.232, 5.662], [0.002, 2.67, 5.663], [-2.515, 6.229, 5.663], [2.518, 6.23, 5.659], [1.262, 1.778, 5.661], [2.52, 2.67, 5.662], [0.002, 9.791, 5.661], [-1.258, 1.777, 5.66], [1.257, 5.339, 5.662], [-3.776, 5.338, 5.659], [-1.257, 5.336, 5.66], [-1.257, 8.899, 5.661], [0.002, 3.56, 6.919], [0.002, 7.122, 6.918], [1.262, 8.012, 6.916], [3.779, 4.45, 6.917], [-1.257, 4.451, 6.918], [2.52, 7.119, 6.917], [-1.258, 8.012, 6.918], [-2.517, 7.119, 6.919], [1.26, 0.892, 6.917], [-5.032, 7.118, 6.918], [2.52, 3.558, 6.919], [1.262, 4.452, 6.919], [-1.255, 5.343, 8.178], [-3.774, 5.342, 8.177], [-2.514, 6.226, 8.178], [-1.256, 1.783, 8.175], [0.004, 2.668, 8.178], [0.004, 9.788, 8.179], [-1.256, 8.904, 8.179], [1.26, 5.345, 8.178], [0.002, 6.23, 8.178], [1.262, 1.784, 8.176], [2.52, 2.666, 8.177], [2.52, 6.228, 8.176], [3.78, 4.431, 9.402], [0.002, 7.143, 9.404], [0.004, 0.02, 9.406], [-3.771, 7.992, 9.402], [-1.257, 4.432, 9.408], [1.262, 7.991, 9.406], [-2.513, 7.139, 9.407], [-2.516, 3.577, 9.407], [2.522, 3.58, 9.403], [1.262, 4.432, 9.407], [0.003, 3.578, 9.411], [-1.256, 7.994, 9.408], [0.007, 6.546, 10.317], [3.781, 5.024, 10.318], [-1.26, 5.033, 10.32], [1.27, 5.029, 10.322], [-2.522, 6.548, 10.326], [1.265, 1.468, 10.316], [2.518, 6.545, 10.324], [0.0, 10.111, 10.325], [0.003, 2.984, 10.328], [2.526, 2.992, 10.325], [1.262, 8.592, 10.319], [-1.254, 8.584, 10.328], [3.495, 5.219, 13.175], [-3.163, 8.092, 13.22], [-3.73, 5.861, 13.405], [0.587, 7.297, 13.451], [2.698, 3.172, 13.47], [2.535, 6.952, 14.256], [0.372, 2.27, 14.262], [-1.168, 8.21, 14.273], [-0.356, 10.356, 14.574], [1.246, 4.358, 14.63], [-1.911, 5.593, 14.628], [0.136, 6.178, 15.333], [-3.302, 7.375, 15.393], [3.396, 4.937, 15.444], [0.959, 8.542, 15.735], [2.545, 2.602, 15.83], [-0.725, 3.869, 15.872], [-1.155, 8.008, 16.557], [2.208, 6.803, 16.563], [0.469, 2.004, 16.557], [-1.929, 5.831, 16.887], [1.412, 4.638, 16.911], [4.755, 3.366, 16.876], [0.317, 6.836, 17.76], [-1.382, 2.046, 17.792], [-3.062, 7.987, 17.769], [-0.461, 4.665, 18.114], [2.877, 3.435, 18.084], [-3.818, 5.787, 18.067], [-0.886, 8.794, 18.828], [-2.549, 4.042, 18.835], [0.785, 2.855, 18.829], [-1.718, 6.424, 19.307], [1.631, 5.237, 19.316], [-0.043, 0.48, 19.297], [0.374, 7.01, 20.05], [-1.307, 2.247, 20.069], [-2.987, 8.193, 20.047], [-0.538, 4.424, 20.376], [2.816, 3.245, 20.366], [-3.89, 5.62, 20.359], [-1.1, 8.187, 21.237], [2.252, 6.992, 21.255], [0.581, 2.245, 21.248], [-2.009, 5.605, 21.562], [1.352, 4.421, 21.565], [-0.328, 10.368, 21.543], [0.083, 6.188, 22.305], [3.442, 5.011, 22.315], [-3.267, 7.375, 22.296], [-0.75, 3.819, 22.786], [2.615, 2.636, 22.785], [0.913, 8.571, 22.779], [-1.175, 7.947, 23.498], [2.182, 6.825, 23.548], [0.522, 2.057, 23.53], [-1.956, 5.776, 23.852], [1.424, 4.626, 23.843], [4.78, 3.448, 23.819], [0.29, 6.782, 24.726], [-1.357, 2.128, 24.737], [-3.049, 7.976, 24.7], [-0.483, 4.602, 25.053], [2.932, 3.49, 25.056], [-3.845, 5.81, 25.05]]}, "structure_relaxed_in_r2scan": {"lattice_angstrom": [[5.035, 3.561, 0.0], [-5.035, 7.121, 0.0], [-1.863, -1.201, 41.576]], "species": ["Co", "Co", "Co", "Co", "Co", "Co", "Si", "Si", "Si", "Co", "Co", "Co", "Co", "Si", "Co", "Si", "Si", "H", "H", "H", "H", "H", "H", "H", "H", "H", "H", "H", "H", "C", "C", "C", "C", "C", "C", "C", "C", "C", "C", "C", "C", "C", "C", "C", "C", "C", "C", "C", "C", "C", "C", "C", "C", "C", "C", "C", "C", "C", "C", "C", "C", "C", "C", "C", "C", "C", "C", "C", "C", "C", "C", "C", "C", "C", "C", "C", "C", "C", "C", "C", "C", "C", "C", "C", "C", "C", "C", "C", "C", "C", "C", "C", "C", "C", "C", "C", "C", "C", "C", "C", "C", "C", "C", "C", "C", "C", "C", "C", "C", "C", "C", "C", "C", "C", "C", "C", "C", "C", "C", "C", "C", "C", "C", "C", "C", "C", "C", "C", "C", "C", "C", "C", "C", "C", "C", "C", "C", "C", "C", "C", "C", "C", "C", "C", "C", "C", "C", "C", "C", "C", "C", "C", "C", "C", "C", "C", "C", "C", "C", "C", "C", "C", "C", "C", "C", "C", "C", "C", "C", "C", "C", "C", "C", "C", "C", "C", "C", "C", "C", "C", "C", "C", "C", "C", "C", "C", "C", "C", "C", "C", "C", "C", "C", "C", "C", "C", "C", "C", "C", "C", "C", "C", "C", "C", "C", "C", "C", "C", "C", "C", "C", "C", "C", "C", "C", "C", "C", "C", "C", "C", "C", "H", "H", "H", "H", "H", "H", "H", "H", "H", "H", "H", "H", "Si", "Si", "Co", "Si", "Co", "Co", "Co", "Co", "Si", "Si", "Si", "Co", "Co", "Co", "Co", "Co", "Co", "Si", "Si", "Si", "Co", "Co", "Co", "Co", "Co", "Co", "Si", "Si", "Si", "Co", "Co", "Co", "Co", "Co", "Co", "Si", "Si", "Si", "Co", "Co", "Co", "Co", "Co", "Co", "Si", "Si", "Si", "Co", "Co", "Co", "Co", "Co", "Co", "Si", "Si", "Si", "Co", "Co", "Co", "Co", "Co", "Co", "Si", "Si", "Si"], "cartesian_positions_angstrom": [[-4.076, 6.392, -15.832], [2.712, 4.064, -15.734], [-0.752, 5.256, -15.666], [1.844, 1.746, -15.355], [-1.492, 2.864, -15.325], [0.078, 7.6, -15.276], [-2.925, 4.614, -14.536], [-1.03, 9.397, -14.546], [0.6, 3.518, -14.51], [1.407, 5.642, -14.11], [-0.156, 0.771, -14.166], [-2.336, 6.806, -14.155], [2.568, 3.545, -13.338], [-0.369, 6.595, -13.315], [-1.076, 4.434, -13.335], [3.481, 5.726, -13.132], [1.73, 1.421, -13.088], [0.007, 3.23, -10.337], [1.258, 4.769, -10.337], [-1.26, 4.775, -10.34], [1.259, 8.334, -10.336], [2.52, 6.791, -10.334], [-0.006, 10.366, -10.335], [-2.526, 6.801, -10.338], [3.779, 4.763, -10.333], [2.519, 3.24, -10.34], [-0.002, 6.802, -10.333], [-1.264, 8.331, -10.337], [1.265, 1.203, -10.333], [-3.781, 5.363, -9.418], [0.004, 2.645, -9.414], [1.258, 5.358, -9.418], [-1.263, 5.363, -9.417], [-2.522, 6.214, -9.419], [3.78, 5.356, -9.416], [2.52, 6.207, -9.41], [-0.004, 9.776, -9.417], [-0.001, 6.209, -9.416], [-1.259, 8.921, -9.418], [2.521, 2.65, -9.42], [1.265, 1.799, -9.417], [-1.259, 4.448, -8.188], [-0.001, 3.56, -8.187], [-2.519, 3.561, -8.185], [1.259, 8.012, -8.186], [-2.516, 7.122, -8.185], [1.258, 4.445, -8.187], [-1.257, 8.007, -8.189], [3.776, 4.447, -8.184], [0.002, 7.122, -8.186], [2.518, 3.561, -8.186], [5.037, 3.564, -8.182], [1.261, 0.887, -8.187], [-1.262, 5.341, -6.925], [2.514, 6.23, -6.924], [-0.003, 9.792, -6.922], [-0.001, 2.67, -6.923], [1.256, 5.338, -6.926], [1.256, 8.904, -6.926], [-2.52, 6.234, -6.919], [-0.001, 6.229, -6.924], [3.775, 5.34, -6.924], [-1.258, 8.898, -6.926], [2.519, 2.669, -6.922], [1.259, 1.779, -6.923], [3.775, 4.452, -5.664], [2.514, 7.121, -5.668], [-1.262, 4.45, -5.664], [1.257, 4.451, -5.665], [-1.259, 8.012, -5.666], [-0.002, 10.683, -5.664], [-0.001, 7.119, -5.665], [1.257, 8.014, -5.667], [-0.002, 3.561, -5.664], [-2.517, 7.122, -5.66], [2.516, 3.563, -5.664], [-3.777, 8.01, -5.663], [-1.259, 1.782, -4.405], [0.001, 2.67, -4.406], [2.518, 2.67, -4.406], [2.518, 6.233, -4.407], [-3.776, 5.342, -4.405], [1.26, 1.782, -4.406], [-2.516, 6.23, -4.403], [-1.257, 5.341, -4.405], [-0.001, 9.79, -4.406], [-1.26, 8.901, -4.406], [0.001, 6.23, -4.404], [1.26, 5.341, -4.405], [-2.518, 7.121, -3.147], [1.259, 8.011, -3.147], [2.518, 3.561, -3.147], [-3.777, 8.011, -3.147], [0.0, 3.561, -3.147], [3.777, 4.451, -3.147], [0.0, 7.121, -3.147], [-1.259, 4.451, -3.147], [0.0, 0.0, -3.147], [-1.259, 8.011, -3.147], [-2.518, 3.561, -3.147], [1.259, 4.451, -3.147], [-1.259, 8.902, -1.888], [-2.518, 6.231, -1.888], [3.777, 5.341, -1.888], [2.518, 2.67, -1.888], [1.259, 5.341, -1.888], [0.0, 2.67, -1.888], [-3.777, 5.341, -1.888], [0.0, 6.231, -1.888], [1.259, 1.78, -1.888], [0.0, 9.792, -1.888], [-1.259, 5.341, -1.888], [2.518, 6.231, -1.888], [0.0, 0.0, -0.629], [-1.259, 8.011, -0.629], [0.0, 3.561, -0.629], [3.777, 4.451, -0.629], [-2.518, 3.561, -0.629], [1.259, 4.451, -0.629], [-2.518, 7.121, -0.629], [1.259, 8.011, -0.629], [2.518, 3.561, -0.629], [1.259, 0.89, -0.629], [0.0, 7.121, -0.629], [-1.259, 4.451, -0.629], [1.259, 1.78, 0.629], [0.0, 9.792, 0.629], [1.259, 5.341, 0.629], [0.0, 2.67, 0.629], [-1.259, 5.341, 0.629], [2.518, 6.231, 0.629], [-1.259, 8.902, 0.629], [-2.518, 6.231, 0.629], [-1.259, 1.78, 0.629], [2.518, 2.67, 0.629], [-3.777, 5.341, 0.629], [0.0, 6.231, 0.629], [2.518, 3.561, 1.888], [1.259, 0.89, 1.888], [-2.518, 3.561, 1.888], [1.259, 4.451, 1.888], [0.0, 7.121, 1.888], [-1.259, 4.451, 1.888], [0.0, 0.0, 1.888], [-1.259, 8.011, 1.888], [0.0, 3.561, 1.888], [3.777, 4.451, 1.888], [-2.518, 7.121, 1.888], [1.259, 8.011, 1.888], [-1.259, 1.78, 3.147], [2.518, 2.67, 3.147], [-1.259, 5.341, 3.147], [2.518, 6.231, 3.147], [-3.777, 5.341, 3.147], [0.0, 6.231, 3.147], [1.259, 1.78, 3.147], [0.0, 9.792, 3.147], [1.259, 5.341, 3.147], [0.0, 2.67, 3.147], [-1.259, 8.902, 3.147], [-2.518, 6.231, 3.147], [2.512, 3.561, 4.406], [-0.005, 7.124, 4.404], [-2.524, 7.123, 4.404], [-0.002, 3.562, 4.405], [-0.005, 0.003, 4.404], [-2.522, 3.562, 4.406], [3.771, 4.451, 4.406], [-1.262, 4.45, 4.405], [-3.781, 8.013, 4.406], [1.254, 8.013, 4.406], [1.256, 4.453, 4.406], [-1.265, 8.011, 4.406], [-0.006, 6.234, 5.664], [-0.007, 2.673, 5.664], [-2.521, 6.232, 5.663], [2.513, 6.232, 5.664], [1.252, 1.783, 5.664], [2.513, 2.67, 5.664], [-0.005, 9.794, 5.663], [-1.264, 1.781, 5.664], [1.253, 5.344, 5.665], [-3.782, 5.343, 5.665], [-1.263, 5.341, 5.664], [-1.263, 8.902, 5.663], [-0.008, 3.562, 6.924], [-0.007, 7.122, 6.925], [1.251, 8.013, 6.924], [3.768, 4.451, 6.922], [-1.268, 4.451, 6.922], [2.508, 7.121, 6.923], [-1.267, 8.012, 6.924], [-2.526, 7.12, 6.924], [1.252, 0.892, 6.922], [-5.042, 7.121, 6.925], [2.508, 3.56, 6.924], [1.25, 4.453, 6.922], [-1.266, 5.34, 8.187], [-3.785, 5.344, 8.186], [-2.525, 6.227, 8.186], [-1.269, 1.782, 8.184], [-0.011, 2.67, 8.186], [-0.007, 9.79, 8.188], [-1.266, 8.903, 8.188], [1.25, 5.343, 8.186], [-0.009, 6.228, 8.187], [1.248, 1.784, 8.184], [2.509, 2.666, 8.186], [2.508, 6.228, 8.184], [3.767, 4.431, 9.412], [-0.011, 7.141, 9.418], [-0.01, 0.02, 9.42], [-3.787, 7.994, 9.413], [-1.27, 4.432, 9.421], [1.247, 7.991, 9.415], [-2.528, 7.143, 9.414], [-2.528, 3.579, 9.415], [2.507, 3.582, 9.414], [1.247, 4.432, 9.418], [-0.012, 3.578, 9.421], [-1.269, 7.992, 9.42], [-0.009, 6.549, 10.336], [3.767, 5.024, 10.33], [-1.275, 5.023, 10.337], [1.248, 5.023, 10.335], [-2.528, 6.558, 10.336], [1.244, 1.469, 10.328], [2.51, 6.548, 10.332], [-0.011, 10.114, 10.341], [-0.009, 2.988, 10.339], [2.512, 2.994, 10.337], [1.245, 8.586, 10.332], [-1.271, 8.58, 10.339], [3.524, 5.258, 13.11], [-3.263, 8.074, 13.152], [-3.738, 5.807, 13.361], [0.589, 7.208, 13.342], [2.685, 3.134, 13.361], [2.557, 6.996, 14.179], [0.375, 2.35, 14.19], [-1.188, 8.161, 14.134], [-0.38, 10.286, 14.533], [1.25, 4.406, 14.571], [-1.889, 5.628, 14.562], [0.142, 6.202, 15.302], [-3.323, 7.379, 15.349], [3.412, 4.937, 15.379], [0.972, 8.547, 15.69], [2.544, 2.619, 15.758], [-0.739, 3.85, 15.857], [-1.158, 8.004, 16.471], [2.207, 6.775, 16.513], [0.462, 2.003, 16.514], [-1.927, 5.839, 16.861], [1.418, 4.624, 16.877], [4.755, 3.365, 16.845], [0.313, 6.838, 17.716], [-1.391, 2.022, 17.757], [-3.054, 7.991, 17.724], [-0.45, 4.693, 18.099], [2.873, 3.419, 18.054], [-3.816, 5.798, 18.043], [-0.886, 8.784, 18.811], [-2.546, 4.035, 18.817], [0.772, 2.854, 18.813], [-1.728, 6.421, 19.283], [1.627, 5.23, 19.292], [-0.044, 0.471, 19.264], [0.378, 7.012, 20.025], [-1.307, 2.248, 20.055], [-2.985, 8.203, 20.026], [-0.549, 4.419, 20.377], [2.812, 3.243, 20.361], [-3.895, 5.61, 20.355], [-1.093, 8.184, 21.224], [2.252, 6.992, 21.246], [0.581, 2.238, 21.24], [-2.02, 5.59, 21.576], [1.342, 4.399, 21.575], [-0.335, 10.355, 21.546], [0.085, 6.181, 22.318], [3.437, 5.01, 22.336], [-3.269, 7.372, 22.309], [-0.756, 3.818, 22.79], [2.621, 2.627, 22.788], [0.903, 8.568, 22.784], [-1.192, 7.909, 23.502], [2.173, 6.805, 23.558], [0.52, 2.062, 23.547], [-1.956, 5.764, 23.886], [1.411, 4.612, 23.877], [4.784, 3.459, 23.843], [0.284, 6.763, 24.74], [-1.362, 2.116, 24.755], [-3.061, 7.978, 24.724], [-0.485, 4.598, 25.129], [2.931, 3.478, 25.086], [-3.85, 5.827, 25.088]]}}, {"contact_face": "(001)", "contact_strains_percent": [3.8, -3.9], "area_angstrom2": 35.9, "formula": "C120H16Co27Si16", "electron_barrier_eV": 4.9, "hole_barrier_eV": 0.4, "interface_energy_J_per_m2": 1.24, "rough_electron_barriers_at_the_semiconductors_upper_and_lower_faces_from_the_field_in_its_middle_eV": [4.96, 4.83], "k_mesh": [6, 6, 1], "largest_force_eV_per_angstrom": 0.282, "relaxation_settled": true, "thickest_mixed_layer_angstrom": 0.0, "contact_atoms": 43, "contact_atoms_over_3.6_angstrom_from_the_semiconductors": 43, "structure_from_the_learned_potential": {"lattice_angstrom": [[5.035, 3.561, 0.0], [-5.035, 3.561, 0.0], [0.753, 1.255, 36.683]], "species": ["Co", "Co", "Co", "Co", "Si", "Si", "Co", "Co", "Co", "Co", "Si", "Si", "H", "H", "H", "H", "H", "H", "H", "H", "C", "C", "C", "C", "C", "C", "C", "C", "C", "C", "C", "C", "C", "C", "C", "C", "C", "C", "C", "C", "C", "C", "C", "C", "C", "C", "C", "C", "C", "C", "C", "C", "C", "C", "C", "C", "C", "C", "C", "C", "C", "C", "C", "C", "C", "C", "C", "C", "C", "C", "C", "C", "C", "C", "C", "C", "C", "C", "C", "C", "C", "C", "C", "C", "C", "C", "C", "C", "C", "C", "C", "C", "C", "C", "C", "C", "C", "C", "C", "C", "C", "C", "C", "C", "C", "C", "C", "C", "C", "C", "C", "C", "C", "C", "C", "C", "C", "C", "C", "C", "C", "C", "C", "C", "C", "C", "C", "C", "C", "C", "C", "C", "C", "C", "C", "C", "C", "C", "C", "C", "H", "H", "H", "H", "H", "H", "H", "H", "Si", "Si", "Co", "Co", "Co", "Si", "Si", "Co", "Co", "Co", "Co", "Si", "Si", "Co", "Co", "Co", "Co", "Si", "Si", "Co", "Co", "Co", "Co", "Si", "Si", "Co", "Co", "Co", "Co", "Si", "Si"], "cartesian_positions_angstrom": [[3.3, 3.361, -15.609], [-1.735, 3.361, -15.607], [0.794, 3.361, -15.186], [-4.241, 3.361, -15.185], [2.02, 1.579, -14.402], [2.02, 5.14, -14.402], [-0.735, 1.579, -14.059], [-0.735, 5.14, -14.059], [2.566, 3.36, -13.209], [-2.47, 3.36, -13.207], [0.136, 6.921, -13.028], [0.135, 3.361, -13.029], [-1.259, 4.775, -10.337], [2.515, 3.233, -10.333], [-1.254, 1.212, -10.341], [1.256, 1.209, -10.336], [1.264, 4.776, -10.334], [-2.514, 3.239, -10.335], [0.003, 3.244, -10.325], [0.009, 6.806, -10.317], [1.253, 1.792, -9.41], [-1.258, 5.358, -9.411], [-1.257, 1.794, -9.414], [1.262, 5.361, -9.411], [2.513, 2.642, -9.41], [-2.513, 2.65, -9.412], [-0.001, 2.65, -9.408], [0.001, 6.211, -9.4], [-2.516, 3.56, -8.182], [2.516, 3.559, -8.184], [-1.257, 4.444, -8.18], [1.261, 0.885, -8.175], [0.0, 0.002, -8.173], [3.774, 4.444, -8.18], [1.258, 4.448, -8.181], [0.002, 3.558, -8.177], [-2.515, 2.672, -6.918], [2.516, 2.672, -6.921], [-0.001, 6.227, -6.916], [1.257, 1.78, -6.917], [-1.258, 1.776, -6.92], [-1.262, 5.337, -6.921], [1.261, 5.339, -6.921], [-0.003, 2.671, -6.914], [5.036, 3.557, -5.661], [-3.776, 4.451, -5.661], [0.0, 3.561, -5.66], [2.518, 3.556, -5.661], [3.777, 4.448, -5.661], [1.262, 4.452, -5.662], [-2.518, 3.556, -5.657], [-1.262, 4.45, -5.663], [1.257, 1.781, -4.404], [-0.002, 6.23, -4.403], [-1.26, 5.34, -4.406], [-2.517, 2.666, -4.402], [-1.257, 1.779, -4.405], [1.257, 5.341, -4.406], [2.517, 2.669, -4.404], [-0.001, 2.672, -4.404], [-2.518, 3.561, -3.147], [1.259, 4.451, -3.147], [0.0, 0.0, -3.147], [-1.259, 4.451, -3.147], [0.0, 3.561, -3.147], [-1.259, 0.89, -3.147], [2.518, 3.561, -3.147], [1.259, 0.89, -3.147], [-1.259, 5.341, -1.888], [-2.518, 2.67, -1.888], [1.259, 1.78, -1.888], [0.0, 6.231, -1.888], [1.259, 5.341, -1.888], [0.0, 2.67, -1.888], [-1.259, 1.78, -1.888], [2.518, 2.67, -1.888], [0.0, 0.0, -0.629], [-1.259, 4.451, -0.629], [2.518, 3.561, -0.629], [1.259, 0.89, -0.629], [-2.518, 3.561, -0.629], [1.259, 4.451, -0.629], [0.0, 3.561, -0.629], [-1.259, 0.89, -0.629], [1.259, 1.78, 0.629], [0.0, 6.231, 0.629], [-1.259, 1.78, 0.629], [2.518, 2.67, 0.629], [-1.259, 5.341, 0.629], [-2.518, 2.67, 0.629], [1.259, 5.341, 0.629], [0.0, 2.67, 0.629], [2.518, 3.561, 1.888], [1.259, 0.89, 1.888], [0.0, 3.561, 1.888], [-1.259, 0.89, 1.888], [0.0, 0.0, 1.888], [-1.259, 4.451, 1.888], [-2.518, 3.561, 1.888], [1.259, 4.451, 1.888], [-1.259, 1.78, 3.147], [2.518, 2.67, 3.147], [1.259, 5.341, 3.147], [0.0, 2.67, 3.147], [1.259, 1.78, 3.147], [0.0, 6.231, 3.147], [-1.259, 5.341, 3.147], [-2.518, 2.67, 3.147], [-2.52, 3.56, 4.406], [5.033, 3.559, 4.404], [-1.261, 4.452, 4.405], [2.514, 3.56, 4.406], [-3.78, 4.451, 4.404], [3.774, 4.45, 4.404], [1.256, 4.451, 4.405], [-0.002, 3.56, 4.405], [2.512, 2.675, 5.665], [-2.521, 2.672, 5.664], [-0.004, 6.234, 5.662], [-1.263, 1.777, 5.661], [1.254, 5.339, 5.662], [-1.264, 5.342, 5.663], [-0.004, 2.673, 5.663], [1.255, 1.778, 5.661], [3.772, 4.448, 6.918], [2.511, 3.566, 6.923], [1.251, 4.449, 6.92], [-0.008, 3.563, 6.922], [-2.522, 3.561, 6.925], [-1.265, 4.452, 6.92], [5.033, 3.565, 6.919], [-3.778, 4.451, 6.921], [-1.266, 1.797, 8.147], [1.254, 5.36, 8.149], [-1.264, 5.359, 8.15], [1.25, 1.796, 8.153], [2.51, 2.648, 8.147], [-2.524, 2.653, 8.156], [-0.008, 2.652, 8.152], [-0.005, 6.211, 8.145], [-1.265, 1.196, 9.059], [1.253, 4.77, 9.07], [-1.261, 4.762, 9.065], [-0.008, 3.249, 9.067], [1.255, 1.201, 9.069], [-0.004, 6.805, 9.062], [-2.522, 3.245, 9.075], [2.513, 3.238, 9.066], [-1.394, 4.622, 11.954], [3.011, 4.62, 12.128], [0.79, 4.615, 12.239], [-2.471, 2.967, 13.02], [2.564, 2.71, 13.022], [0.301, 6.452, 13.374], [0.299, 2.78, 13.374], [-0.965, 1.056, 14.089], [-0.941, 4.618, 14.186], [1.57, 4.618, 14.559], [-3.549, 4.618, 14.565], [-2.252, 2.851, 15.313], [2.782, 2.822, 15.315], [0.055, 6.402, 15.651], [0.055, 2.832, 15.652], [-1.637, 4.616, 16.54], [3.39, 4.616, 16.516], [0.674, 1.056, 16.842], [0.684, 4.617, 16.825], [-3.115, 2.837, 17.583], [1.92, 2.835, 17.584], [-0.597, 6.401, 18.063], [-0.597, 2.832, 18.063], [-1.836, 4.616, 18.82], [3.189, 4.616, 18.802], [0.878, 1.054, 19.121], [0.872, 4.615, 19.114], [-2.46, 2.832, 19.998], [2.576, 2.837, 19.998], [0.265, 6.395, 20.336], [0.266, 2.835, 20.336]]}, "structure_relaxed_in_r2scan": {"lattice_angstrom": [[5.035, 3.561, 0.0], [-5.035, 3.561, 0.0], [0.762, 1.256, 36.735]], "species": ["Co", "Co", "Co", "Co", "Si", "Si", "Co", "Co", "Co", "Co", "Si", "Si", "H", "H", "H", "H", "H", "H", "H", "H", "C", "C", "C", "C", "C", "C", "C", "C", "C", "C", "C", "C", "C", "C", "C", "C", "C", "C", "C", "C", "C", "C", "C", "C", "C", "C", "C", "C", "C", "C", "C", "C", "C", "C", "C", "C", "C", "C", "C", "C", "C", "C", "C", "C", "C", "C", "C", "C", "C", "C", "C", "C", "C", "C", "C", "C", "C", "C", "C", "C", "C", "C", "C", "C", "C", "C", "C", "C", "C", "C", "C", "C", "C", "C", "C", "C", "C", "C", "C", "C", "C", "C", "C", "C", "C", "C", "C", "C", "C", "C", "C", "C", "C", "C", "C", "C", "C", "C", "C", "C", "C", "C", "C", "C", "C", "C", "C", "C", "C", "C", "C", "C", "C", "C", "C", "C", "C", "C", "C", "C", "H", "H", "H", "H", "H", "H", "H", "H", "Si", "Si", "Co", "Co", "Co", "Si", "Si", "Co", "Co", "Co", "Co", "Si", "Si", "Co", "Co", "Co", "Co", "Si", "Si", "Co", "Co", "Co", "Co", "Si", "Si", "Co", "Co", "Co", "Co", "Si", "Si"], "cartesian_positions_angstrom": [[3.284, 3.362, -15.643], [-1.755, 3.362, -15.636], [0.782, 3.361, -15.21], [-4.252, 3.362, -15.211], [2.018, 1.58, -14.419], [2.018, 5.143, -14.419], [-0.747, 1.582, -14.055], [-0.747, 5.142, -14.055], [2.614, 3.361, -13.219], [-2.421, 3.361, -13.212], [0.134, 6.922, -13.032], [0.137, 3.362, -13.034], [-1.257, 4.771, -10.332], [2.512, 3.245, -10.332], [-1.265, 1.208, -10.337], [1.251, 1.212, -10.328], [1.25, 4.76, -10.337], [-2.526, 3.243, -10.336], [-0.006, 3.249, -10.323], [0.001, 6.808, -10.328], [1.254, 1.807, -9.412], [-1.26, 5.363, -9.414], [-1.263, 1.801, -9.42], [1.253, 5.354, -9.42], [2.516, 2.654, -9.409], [-2.525, 2.649, -9.415], [-0.006, 2.656, -9.404], [-0.0, 6.213, -9.411], [-2.521, 3.564, -8.188], [2.519, 3.567, -8.179], [-1.263, 4.448, -8.185], [1.255, 0.886, -8.188], [-0.003, 0.001, -8.183], [3.777, 4.451, -8.187], [1.257, 4.447, -8.184], [-0.004, 3.565, -8.175], [-2.518, 2.673, -6.923], [2.513, 2.667, -6.921], [-0.001, 6.229, -6.922], [1.255, 1.778, -6.926], [-1.264, 1.777, -6.921], [-1.261, 5.342, -6.925], [1.26, 5.341, -6.922], [-0.005, 2.666, -6.918], [5.035, 3.559, -5.663], [-3.776, 4.449, -5.667], [0.001, 3.56, -5.662], [2.516, 3.559, -5.663], [3.776, 4.449, -5.661], [1.258, 4.452, -5.662], [-2.515, 3.56, -5.661], [-1.257, 4.452, -5.667], [1.258, 1.777, -4.407], [-0.003, 6.229, -4.405], [-1.261, 5.339, -4.406], [-2.519, 2.667, -4.403], [-1.26, 1.78, -4.404], [1.256, 5.342, -4.403], [2.516, 2.667, -4.404], [-0.001, 2.667, -4.404], [-2.518, 3.561, -3.147], [1.259, 4.451, -3.147], [0.0, 0.0, -3.147], [-1.259, 4.451, -3.147], [0.0, 3.561, -3.147], [-1.259, 0.89, -3.147], [2.518, 3.561, -3.147], [1.259, 0.89, -3.147], [-1.259, 5.341, -1.888], [-2.518, 2.67, -1.888], [1.259, 1.78, -1.888], [0.0, 6.231, -1.888], [1.259, 5.341, -1.888], [0.0, 2.67, -1.888], [-1.259, 1.78, -1.888], [2.518, 2.67, -1.888], [0.0, 0.0, -0.629], [-1.259, 4.451, -0.629], [2.518, 3.561, -0.629], [1.259, 0.89, -0.629], [-2.518, 3.561, -0.629], [1.259, 4.451, -0.629], [0.0, 3.561, -0.629], [-1.259, 0.89, -0.629], [1.259, 1.78, 0.629], [0.0, 6.231, 0.629], [-1.259, 1.78, 0.629], [2.518, 2.67, 0.629], [-1.259, 5.341, 0.629], [-2.518, 2.67, 0.629], [1.259, 5.341, 0.629], [0.0, 2.67, 0.629], [2.518, 3.561, 1.888], [1.259, 0.89, 1.888], [0.0, 3.561, 1.888], [-1.259, 0.89, 1.888], [0.0, 0.0, 1.888], [-1.259, 4.451, 1.888], [-2.518, 3.561, 1.888], [1.259, 4.451, 1.888], [-1.259, 1.78, 3.147], [2.518, 2.67, 3.147], [1.259, 5.341, 3.147], [0.0, 2.67, 3.147], [1.259, 1.78, 3.147], [0.0, 6.231, 3.147], [-1.259, 5.341, 3.147], [-2.518, 2.67, 3.147], [-2.519, 3.561, 4.405], [5.034, 3.561, 4.405], [-1.263, 4.451, 4.405], [2.514, 3.559, 4.407], [-3.778, 4.449, 4.405], [3.773, 4.447, 4.404], [1.256, 4.448, 4.404], [-0.004, 3.563, 4.404], [2.515, 2.664, 5.662], [-2.52, 2.668, 5.662], [0.002, 6.232, 5.664], [-1.261, 1.777, 5.663], [1.258, 5.337, 5.662], [-1.257, 5.34, 5.663], [-0.005, 2.674, 5.664], [1.252, 1.779, 5.664], [3.771, 4.445, 6.926], [2.512, 3.562, 6.919], [1.256, 4.446, 6.925], [-0.005, 3.566, 6.927], [-2.524, 3.56, 6.924], [-1.267, 4.444, 6.923], [5.033, 3.566, 6.925], [-3.778, 4.447, 6.926], [-1.262, 1.8, 8.155], [1.256, 5.36, 8.155], [-1.263, 5.362, 8.148], [1.251, 1.801, 8.154], [2.512, 2.65, 8.151], [-2.52, 2.652, 8.158], [-0.006, 2.656, 8.161], [-0.003, 6.211, 8.154], [-1.264, 1.208, 9.074], [1.254, 4.771, 9.075], [-1.261, 4.77, 9.066], [-0.008, 3.246, 9.079], [1.252, 1.212, 9.073], [-0.005, 6.799, 9.074], [-2.521, 3.241, 9.077], [2.513, 3.238, 9.07], [-1.362, 4.62, 11.907], [3.046, 4.619, 12.078], [0.817, 4.618, 12.235], [-2.502, 2.989, 12.965], [2.532, 2.688, 12.965], [0.279, 6.469, 13.315], [0.278, 2.768, 13.315], [-0.976, 1.057, 14.071], [-0.956, 4.619, 14.176], [1.558, 4.618, 14.546], [-3.522, 4.618, 14.59], [-2.24, 2.85, 15.284], [2.795, 2.826, 15.284], [0.062, 6.397, 15.635], [0.063, 2.839, 15.635], [-1.626, 4.618, 16.538], [3.394, 4.618, 16.505], [0.657, 1.057, 16.842], [0.686, 4.618, 16.825], [-3.103, 2.843, 17.595], [1.932, 2.832, 17.596], [-0.592, 6.399, 18.055], [-0.592, 2.837, 18.055], [-1.849, 4.618, 18.828], [3.174, 4.618, 18.797], [0.881, 1.057, 19.126], [0.873, 4.618, 19.119], [-2.458, 2.832, 20.017], [2.578, 2.843, 20.017], [0.274, 6.396, 20.371], [0.274, 2.839, 20.371]]}}], "notes_on_the_results": {"notes": ["the relaxation of cell 1 stopped before it had settled, so those values aren't a fully relaxed interface's", "at hole barriers under 0.59 eV the Fermi level is inside r²SCAN's own valence band, whose holes may hold the barrier up", "the search could add or remove atoms at the chemical potentials given, as if from a reservoir, and the interface energy includes what that gained; had the two crystals been their only source, with pure elements left over, the same cells would give 1.41 J/m², or less if those elements reacted in turn"]}, "run_times": ["structure search with the learned potential PET-MAD, 4 runs (179 to 298 atoms): 1,382 to 2,629 s each on 16 vCPUs (AMD EPYC, Intel Xeon).", "r²SCAN relaxation in our DFT code (271 atoms): 5,143 s on 16 vCPUs (AMD EPYC).", "r²SCAN single point in our DFT code, 2 runs (179 to 271 atoms): 3,997 to 5,881 s each on 16 vCPUs (AMD EPYC).", "r²SCAN relaxation in our DFT code, 2 runs (179 to 298 atoms): 296 to 1,229 s each on 16 vCPUs (AMD EPYC).", "r²SCAN single point in our DFT code (298 atoms): 2,850 s on 60 vCPUs (Intel Xeon)."]}